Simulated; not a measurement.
{"formula": "SrCaLa2Co", "space_group": "P4/mmm", "property": "electric field gradients and quadrupole couplings", "method": {"name": "r²SCAN", "program": "dft", "known_error": "In our tests on 74 crystals, 83 quadrupole couplings of various elements lay typically 10% from the measured ones, and within 25% four times in five, though small ones can be far off."}, "notes": ["The gradients are for atoms at rest. Vzz is the tensor's principal value of largest size. A coupling is the size of eQVzz/h, for the isotope's tabulated quadrupole moment Q (Stone, IAEA, INDC(NDS)-0833, 2021).", "The remaining notes are on the crystal's structure and ground state.", "r²SCAN puts the magnetic metals Cr, Fe and Co too low in energy beside many of their compounds, so one that has been made can seem unstable, most of all where that element is among its competing phases."], "caution": "Some of these results are doubtful; see the notes after them.", "structure": {"cell": {"a": 5.383, "c": 6.254}, "sites": [["Sr", "1a", 0, 0, 0], ["Ca", "1c", 0.5, 0.5, 0], ["La", "2e", 0, 0.5, 0.5], ["Co", "1b", 0, 0, 0.5]], "relaxed_in": "r²SCAN", "starting_structure": "a calculated one from the Alexandria database"}, "values": {"sites": {"Sr": {"Vzz_1e21_V_per_m2": -10.5, "asymmetry": 0.0, "isotope": "87Sr", "quadrupole_coupling_size_MHz": 77.5, "highest_NQR_line_MHz": 12.9}, "Ca": {"Vzz_1e21_V_per_m2": -1.97, "asymmetry": 0.0, "isotope": "43Ca", "quadrupole_coupling_size_MHz": 1.94, "highest_NQR_line_MHz": 0.416}, "La": {"Vzz_1e21_V_per_m2": -6.37, "asymmetry": 0.81, "isotope": "139La", "quadrupole_coupling_size_MHz": 31.7, "highest_NQR_line_MHz": 6.32}, "Co": {"Vzz_1e21_V_per_m2": -8.6, "asymmetry": 0.0, "Vzz_axis": "along c", "isotope": "59Co", "quadrupole_coupling_size_MHz": 87.4, "highest_NQR_line_MHz": 18.7}}}, "ground_state": {"method": "r²SCAN", "program": "dft", "energy_above_hull_meV_per_atom": 124, "magnetic_order": "none"}, "notes_on_the_results": {"notes": ["By Löwdin's projections, Co's d orbitals hold 8.02 electrons, and dxy + dx²−y² − (dxz + dyz)/2 − dz² is −0.10, with z along the axis of Vzz. These counts move charge from anions to cations, so they compare only between sites with like neighbours, and to about 0.03 electron. A positive imbalance makes Vzz more positive, but uneven p orbitals, which aren't counted, often outweigh it.", "At Sr, Ca and La, a coarser mesh of k-points may change the gradient by up to a quarter, or by 0.04 × 10²¹ V/m² where it is small.", "Where the asymmetry is near 1, Vzz's sign and axis say little."]}, "run_times": {"this_property": ["r²SCAN single point with electric field gradients, 2 runs (5 atoms): 35 s (1,000 k-points) and 58 s (2,178 k-points) on 4 vCPUs (Intel Xeon).", "r²SCAN single point (5 atoms, 490 k-points): 26 s on 4 vCPUs (Intel Xeon).", "Together these used 7.9 vCPU-minutes."]}}